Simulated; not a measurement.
{"material": "amorphous Hf₂Si₂O₅N₂", "defect": "C in place of O", "method": "These results are calculated by density functional theory, in the hybrid HSE06 unless a key names another functional. The film is modelled by 6 periodic cells, with no surface, which were chosen from 12 for a low energy, a wide gap and few dangling bonds. First the learned potential PET-MAD-S 1.6 quenched them from the melt at about 70 K/ps, with springs to keep hot anions from pairing. r²SCAN then aged each by keeping whichever of over 100 local disturbances lowered it, and r²SCAN+rVV10 relaxed it to zero stress. Plain r²SCAN then relaxed its atoms once more. Each site is a random O atom of a cell. The film only relaxes about the defect, and isn't melted or annealed with it, so an impurity that was there during growth may be bonded otherwise. Our plane-wave PAW DFT code relaxed each charge at fixed volume and spin, first in r²SCAN (500 eV) from distorted starts and from the neighbouring charges' structures, and then in HSE06 (450 eV) from the best of those, at Γ. Spin–orbit coupling and zero-point motion are left out. Charged cells have Kumagai and Oba's correction, and vertical levels that of Gake et al., both in our own code, with the film's dielectric constants from perturbation theory in r²SCAN, at Γ in one to three of its cells.", "known_error": "In our tests, mostly on vacancies, H and main-group guests in oxides and nitrides, a site's thermodynamic level in HSE06 moved by 0.05 eV in VASP at the same structures (root mean square), by 0.2 in a cell four times as large, and by 0.2 with 60% more starts, which moved a mean of six sites by 0.1. Most hardly moved, and a few by 1 eV or more. Those starts moved HSE06's vertical levels by 0.4 eV, and formation energies in both HSE06 and r²SCAN by 0.2, apart from two sites in Si₃N₄. Where we compared them, HSE06's gaps of such cells lay from about 1.5 eV under measured ones (SiO₂ and AlN) to about 1 over (Nb₂O₅), so whether a level near an edge is in a real film's gap isn't settled.", "check_against_measurements": "We found no measured level of an identified defect in an amorphous nitride. In HSE06, eleven vertical levels in amorphous oxides were 0.9 eV from measured absorption, photoemission and detrapping energies (root mean square), which misses our bar of 0.6, though an absorption also has the attraction that these leave out. The error in a change was 1.2 eV, against 2.1 for predicting none. HSE06's thermodynamic levels in two silicate glasses failed against redox potentials in melts: under 80% of pairs were in order, and changes were worse than predicting none. A melt compensates each charge and these cells don't, and the errors follow the defect's charge, by about 1 eV for each unit.", "definitions": "A level is the Fermi level at which two relaxed charges are equal in energy, whatever barrier lies between them. A vertical level keeps the atoms of its first charge, and has no attraction between electron and hole. Each method's edges are its own highest filled and lowest empty levels of the same cell with nothing added. They can be tail states, and they and the film's own traps can lie on the miscoordinated atoms that a fast quench leaves. U is the level at which a charge gains an electron less that at which it loses one. It is given only at sites where every carrier is on or beside the defect, so its mean needn't be the difference of the mean levels. A carrier counts as spread if under about half of it lies in a sphere of 15 atoms' volume. So small a cell can't hold a shallow, hydrogen-like state. A state with no unpaired electron is spin-restricted. Each method has its own state of each charge, which is the lowest that it found, except that one with a spread carrier has to be 0.7 eV lower to count, and one with a carrier trapped elsewhere 0.5 eV. Charges that weren't tried can be lower, as the film itself can trap further carriers. A bond is any contact within 0.45 Å of the covalent radii's sum that no third atom bridges at over 80°. Formation energies have the Fermi level at the method's own valence edge, and exchange atoms with graphite and O₂ molecules. They leave out what the glass itself gained, where undoing the defect shows a gain.", "charges_tried": ["+2", "+1", "0", "−1", "−2"], "sites": 6, "levels": [{"charges": "+2/+1", "above_valence_edge_in_hse06_ev": {"mean": 1.9, "standard_deviation": 0.38, "sites": 6}, "below_conduction_edge_in_hse06_ev": {"mean": 2.48, "standard_deviation": 0.28, "sites": 6}, "above_valence_edge_by_site_in_hse06_ev": [2.03, 1.5, 2.23, 1.5, 2.39, 1.77], "above_valence_edge_in_r2scan_ev": {"mean": 1.2, "standard_deviation": 0.41, "sites": 6}}, {"charges": "+1/0", "above_valence_edge_in_hse06_ev": {"mean": 2.09, "standard_deviation": 0.26, "sites": 6}, "below_conduction_edge_in_hse06_ev": {"mean": 2.3, "standard_deviation": 0.25, "sites": 6}, "above_valence_edge_by_site_in_hse06_ev": [2.46, 1.83, 2.23, 1.78, 1.98, 2.24], "above_valence_edge_in_r2scan_ev": {"mean": 1.45, "standard_deviation": 0.3, "sites": 6}, "notes_on_hse06": ["At 2 of the 6 sites neither charge is the lowest anywhere in the gap."]}, {"charges": "0/−1", "above_valence_edge_in_hse06_ev": {"mean": 2.14, "standard_deviation": 0.38, "sites": 6}, "below_conduction_edge_in_hse06_ev": {"mean": 2.25, "standard_deviation": 0.47, "sites": 6}, "above_valence_edge_by_site_in_hse06_ev": [2.44, 2.77, 1.93, 1.96, 1.78, 1.96], "above_valence_edge_in_r2scan_ev": {"mean": 1.34, "standard_deviation": 0.38, "sites": 6}, "notes_on_hse06": ["At 1 of the 6 sites neither charge is the lowest anywhere in the gap."]}, {"charges": "−1/−2", "above_valence_edge_in_hse06_ev": {"mean": 2.51, "standard_deviation": 0.24, "sites": 6}, "below_conduction_edge_in_hse06_ev": {"mean": 1.87, "standard_deviation": 0.32, "sites": 6}, "above_valence_edge_by_site_in_hse06_ev": [2.17, 2.26, 2.65, 2.55, 2.76, 2.69], "above_valence_edge_in_r2scan_ev": {"mean": 1.91, "standard_deviation": 0.22, "sites": 6}}, {"charges": "+2/0", "above_valence_edge_in_hse06_ev": {"mean": 1.99, "standard_deviation": 0.28, "sites": 6}, "below_conduction_edge_in_hse06_ev": {"mean": 2.39, "standard_deviation": 0.2, "sites": 6}, "above_valence_edge_by_site_in_hse06_ev": [2.24, 1.67, 2.23, 1.64, 2.19, 2.0], "above_valence_edge_in_r2scan_ev": {"mean": 1.32, "standard_deviation": 0.3, "sites": 6}}, {"charges": "+1/−1", "above_valence_edge_in_hse06_ev": {"mean": 2.11, "standard_deviation": 0.23, "sites": 6}, "below_conduction_edge_in_hse06_ev": {"mean": 2.27, "standard_deviation": 0.29, "sites": 6}, "above_valence_edge_by_site_in_hse06_ev": [2.45, 2.3, 2.08, 1.87, 1.88, 2.1], "above_valence_edge_in_r2scan_ev": {"mean": 1.4, "standard_deviation": 0.25, "sites": 6}}, {"charges": "0/−2", "above_valence_edge_in_hse06_ev": {"mean": 2.33, "standard_deviation": 0.09, "sites": 6}, "below_conduction_edge_in_hse06_ev": {"mean": 2.06, "standard_deviation": 0.26, "sites": 6}, "above_valence_edge_by_site_in_hse06_ev": [2.3, 2.51, 2.29, 2.25, 2.27, 2.33], "above_valence_edge_in_r2scan_ev": {"mean": 1.62, "standard_deviation": 0.1, "sites": 6}}, {"charges": "+2/−1", "above_valence_edge_in_hse06_ev": {"mean": 2.04, "standard_deviation": 0.18, "sites": 6}, "below_conduction_edge_in_hse06_ev": {"mean": 2.34, "standard_deviation": 0.19, "sites": 6}, "above_valence_edge_by_site_in_hse06_ev": [2.31, 2.04, 2.13, 1.74, 2.05, 1.99], "above_valence_edge_in_r2scan_ev": {"mean": 1.33, "standard_deviation": 0.21, "sites": 6}}, {"charges": "+1/−2", "above_valence_edge_in_hse06_ev": {"mean": 2.25, "standard_deviation": 0.09, "sites": 6}, "below_conduction_edge_in_hse06_ev": {"mean": 2.14, "standard_deviation": 0.21, "sites": 6}, "above_valence_edge_by_site_in_hse06_ev": [2.35, 2.29, 2.27, 2.1, 2.17, 2.3], "above_valence_edge_in_r2scan_ev": {"mean": 1.57, "standard_deviation": 0.12, "sites": 6}}], "vertical_levels": [{"from_charge": "+2", "to_charge": "+1", "above_valence_edge_in_hse06_ev": {"mean": 3.17, "standard_deviation": 0.41, "sites": 6}, "below_conduction_edge_in_hse06_ev": {"mean": 1.21, "standard_deviation": 0.39, "sites": 6}, "above_valence_edge_by_site_in_hse06_ev": [3.13, 2.61, 3.61, 2.76, 3.48, 3.44]}, {"from_charge": "+1", "to_charge": "+2", "above_valence_edge_in_hse06_ev": {"mean": 0.6, "standard_deviation": 0.39, "sites": 6}, "below_conduction_edge_in_hse06_ev": {"mean": 3.79, "standard_deviation": 0.29, "sites": 6}, "above_valence_edge_by_site_in_hse06_ev": [0.81, 0.51, 0.71, 0.1, 1.19, 0.27]}, {"from_charge": "+1", "to_charge": "0", "above_valence_edge_in_hse06_ev": {"mean": 3.58, "standard_deviation": 0.34, "sites": 6}, "below_conduction_edge_in_hse06_ev": {"mean": 0.8, "standard_deviation": 0.27, "sites": 6}, "above_valence_edge_by_site_in_hse06_ev": [3.5, 3.11, 3.75, 3.41, 4.11, 3.63]}, {"from_charge": "0", "to_charge": "+1", "above_valence_edge_in_hse06_ev": {"mean": 0.67, "standard_deviation": 0.5, "sites": 6}, "below_conduction_edge_in_hse06_ev": {"mean": 3.71, "standard_deviation": 0.46, "sites": 6}, "above_valence_edge_by_site_in_hse06_ev": [1.47, 0.71, 0.74, -0.06, 0.45, 0.73], "notes_on_hse06": ["At 1 of the 6 sites it lies within the valence band."]}, {"from_charge": "0", "to_charge": "−1", "above_valence_edge_in_hse06_ev": {"mean": 4.64, "sites": 1}, "below_conduction_edge_in_hse06_ev": {"mean": -0.37, "sites": 1}, "above_valence_edge_by_site_in_hse06_ev": [null, null, null, null, null, 4.64], "notes_on_hse06": ["At 5 of the 6 sites there is no value, as a carrier lay away from the defect, the orbital nearest the gap wasn't the defect's, the changed state wasn't found on it, or a calculation failed. The mean leaves such sites out.", "At 1 of the 6 sites it lies within the conduction band."]}, {"from_charge": "−1", "to_charge": "0", "above_valence_edge_in_hse06_ev": {"mean": 0.32, "standard_deviation": 0.17, "sites": 6}, "below_conduction_edge_in_hse06_ev": {"mean": 4.07, "standard_deviation": 0.31, "sites": 6}, "above_valence_edge_by_site_in_hse06_ev": [0.44, 0.55, 0.21, 0.29, 0.06, 0.36]}, {"from_charge": "−1", "to_charge": "−2", "above_valence_edge_in_hse06_ev": {"mean": 3.57, "standard_deviation": 0.31, "sites": 6}, "below_conduction_edge_in_hse06_ev": {"mean": 0.81, "standard_deviation": 0.41, "sites": 6}, "above_valence_edge_by_site_in_hse06_ev": [3.07, 3.49, 3.97, 3.48, 3.79, 3.63]}, {"from_charge": "−2", "to_charge": "−1", "above_valence_edge_in_hse06_ev": {"mean": 1.53, "standard_deviation": 0.25, "sites": 6}, "below_conduction_edge_in_hse06_ev": {"mean": 2.86, "standard_deviation": 0.3, "sites": 6}, "above_valence_edge_by_site_in_hse06_ev": [1.3, 1.15, 1.67, 1.59, 1.7, 1.76]}], "u_by_charge_in_hse06_ev": {"+1": {"mean": 0.18, "standard_deviation": 0.34, "sites": 6}, "0": {"mean": 0.05, "standard_deviation": 0.47, "sites": 6}, "−1": {"mean": 0.37, "standard_deviation": 0.61, "sites": 6}}, "states_in_hse06": [{"charge": "+2", "sites_by_where_its_carriers_lie": {"on or beside the defect": 6}, "sites_where_it_is_the_lowest_of_the_charges_tried_somewhere_in_the_gap": 6, "sites_by_unpaired_electrons": {"0": 6}, "sites_with_a_new_bond_between_anions": {"C–N": 3, "C–O": 3}, "bonds_of_the_added_C": {"Hf": {"mean_number": 1.3, "mean_length_angstrom": 2.3}, "Si": {"mean_number": 0.8, "mean_length_angstrom": 1.88}, "N": {"mean_number": 0.5, "mean_length_angstrom": 1.31}, "O": {"mean_number": 0.5, "mean_length_angstrom": 1.26}}, "formation_energy_in_r2scan_ev": {"mean": 5.46, "standard_deviation": 0.6, "sites": 6}}, {"charge": "+1", "sites_by_where_its_carriers_lie": {"on or beside the defect": 6}, "sites_where_it_is_the_lowest_of_the_charges_tried_somewhere_in_the_gap": 4, "sites_by_unpaired_electrons": {"1": 6}, "sites_by_element_with_most_spin": {"C": 6}, "sites_with_a_new_bond_between_anions": {"C–N": 3, "C–O": 3}, "spin_on_the_added_C_where_the_state_has_unpaired_electrons": {"mean": 0.58, "standard_deviation": 0.09, "sites": 6}, "bonds_of_the_added_C": {"Hf": {"mean_number": 1.5, "mean_length_angstrom": 2.3}, "Si": {"mean_number": 0.8, "mean_length_angstrom": 1.82}, "N": {"mean_number": 0.5, "mean_length_angstrom": 1.43}, "O": {"mean_number": 0.5, "mean_length_angstrom": 1.37}}, "formation_energy_in_r2scan_ev": {"mean": 6.65, "standard_deviation": 0.32, "sites": 6}}, {"charge": "0", "sites_by_where_its_carriers_lie": {"on or beside the defect": 6}, "sites_where_it_is_the_lowest_of_the_charges_tried_somewhere_in_the_gap": 2, "sites_by_unpaired_electrons": {"0": 6}, "sites_with_a_new_bond_between_anions": {"C–N": 4, "C–O": 2}, "bonds_of_the_added_C": {"Hf": {"mean_number": 2.0, "mean_length_angstrom": 2.23}, "Si": {"mean_number": 1.0, "mean_length_angstrom": 1.81}, "N": {"mean_number": 0.7, "mean_length_angstrom": 1.58}, "O": {"mean_number": 0.3, "mean_length_angstrom": 1.5}}, "formation_energy_in_r2scan_ev": {"mean": 8.11, "standard_deviation": 0.21, "sites": 6}}, {"charge": "−1", "sites_by_where_its_carriers_lie": {"on or beside the defect": 6}, "sites_where_it_is_the_lowest_of_the_charges_tried_somewhere_in_the_gap": 4, "sites_by_unpaired_electrons": {"1": 6}, "sites_by_element_with_most_spin": {"C": 6}, "spin_on_the_added_C_where_the_state_has_unpaired_electrons": {"mean": 0.74, "standard_deviation": 0.04, "sites": 6}, "bonds_of_the_added_C": {"Hf": {"mean_number": 2.3, "mean_length_angstrom": 2.28}, "Si": {"mean_number": 1.0, "mean_length_angstrom": 1.79}}, "formation_energy_in_r2scan_ev": {"mean": 9.45, "standard_deviation": 0.26, "sites": 6}}, {"charge": "−2", "sites_where_it_is_the_lowest_of_the_charges_tried_somewhere_in_the_gap": 6, "sites_by_unpaired_electrons": {"0": 6}, "bonds_of_the_added_C": {"Hf": {"mean_number": 2.3, "mean_length_angstrom": 2.17}, "Si": {"mean_number": 1.0, "mean_length_angstrom": 1.74}}, "formation_energy_in_r2scan_ev": {"mean": 11.36, "standard_deviation": 0.13, "sites": 6}}], "film": {"cells": 6, "atoms_in_a_cell": {"Hf": 20, "N": 20, "O": 50, "Si": 20}, "atoms_of_all_its_cells_by_number_of_bonds_in_r2scan": {"Hf": {"4": 2, "5": 24, "6": 61, "7": 29, "8": 3, "9": 1}, "N": {"3": 69, "4": 50, "5": 1}, "O": {"2": 114, "3": 172, "4": 14}, "Si": {"4": 116, "5": 4}}, "density_in_r2scan_rvv10_g_per_cm3": 6.23, "static_dielectric_constant_in_r2scan": 11.96, "electronic_dielectric_constant_in_r2scan": 3.82, "gap_in_hse06_ev": 4.39, "gap_in_r2scan_ev": 3.43, "cells_found_to_trap_one_hole_stably_with_nothing_added_in_hse06": "6 of 6", "level_of_that_hole_above_valence_edge_in_hse06_ev": {"mean": 0.72, "standard_deviation": 0.17, "sites": 6}, "cells_found_to_trap_one_electron_stably_with_nothing_added_in_hse06": "6 of 6", "level_of_that_electron_above_valence_edge_in_hse06_ev": {"mean": 3.81, "standard_deviation": 0.25, "sites": 6}}, "run_times": ["a batch of r²SCAN relaxations in our DFT code, 157 runs (110 atoms): 11 to 873 s each on 16 vCPUs (AMD EPYC, Intel Xeon).", "a batch of HSE06 relaxations in our DFT code, 48 runs (2 to 110 atoms): 22 to 481 s each on 16 vCPUs (AMD EPYC).", "a batch of HSE06 single points in our DFT code, 6 runs (110 atoms): 419 to 654 s each on 16 vCPUs (AMD EPYC)."]}